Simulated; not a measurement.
{"material": "amorphous Fe₆₆Zr₁₈B₁₆", "nominal_atomic_percent": {"B": 16.0, "Fe": 66.0, "Zr": 18.0}, "how_its_cells_were_made": "The learned potential PET-OMat-S 1.0 cooled 4 melts of about 100 atoms (starting temperature 3100 to 3300 K) at 85 to 90 K/ps, with its pressure corrected to DFT's, to 45% of their starting temperature, and then to 300 K in a few ps. VASP, in r²SCAN at one k-point, with collinear spin from a ferromagnetic start, then relaxed each glass's atoms and volume at 0 K. So fast a quench leaves more disorder than a real glass has, and the composition may really crystallise or unmix.", "cell": "Number 3 of 4. One cell's values scatter about the glass's.", "atoms_in_the_cell": {"B": 16, "Fe": 66, "Zr": 18}, "structure": {"method": "A learned potential's quench, relaxed in r²SCAN by VASP.", "cubic_cell_side_angstrom": 10.845, "positions_angstrom": {"B": [[10.24, 0.29, 8.44], [9.34, 3.53, 5.56], [9.45, 7.81, 8.46], [7.53, 1.48, 10.74], [5.89, 6.65, 10.19], [1.71, 8.78, 6.67], [0.32, 9.26, 5.86], [1.27, 3.02, 7.35], [5.53, 6.88, 3.79], [5.4, 2.02, 6.22], [7.89, 9.42, 6.13], [4.61, 6.1, 9.08], [10.66, 7.08, 0.87], [7.17, 3.07, 3.2], [3.71, 5.55, 1.46], [1.93, 9.68, 3.11]], "Fe": [[8.37, 1.37, 8.6], [4.92, 3.8, 2.34], [5.89, 8.54, 0.48], [4.7, 8.76, 4.7], [1.64, 8.1, 10.84], [2.01, 4.89, 6.34], [6.49, 5.35, 8.47], [5.98, 1.64, 4.05], [4.53, 0.59, 7.84], [7.7, 6.42, 3.25], [7.71, 7.9, 9.81], [8.53, 7.51, 1.33], [10.42, 0.37, 1.9], [0.0, 6.77, 9.69], [8.1, 3.51, 7.65], [10.82, 2.35, 8.99], [3.75, 4.55, 8.12], [10.5, 5.37, 4.99], [0.31, 10.36, 4.08], [5.57, 4.1, 6.58], [1.62, 4.73, 3.79], [7.3, 2.97, 5.43], [1.05, 0.15, 9.84], [1.83, 10.48, 1.26], [10.37, 4.26, 7.16], [6.36, 2.07, 1.58], [0.83, 2.07, 0.7], [7.34, 7.74, 7.54], [0.01, 3.42, 2.68], [9.91, 1.94, 6.79], [7.43, 4.47, 1.7], [5.29, 1.35, 10.5], [6.92, 7.87, 5.09], [1.08, 4.69, 8.74], [8.98, 5.75, 8.63], [7.82, 3.4, 10.12], [2.46, 3.83, 1.64], [0.13, 6.58, 7.21], [5.19, 8.11, 8.78], [6.15, 4.85, 4.13], [9.63, 10.55, 6.23], [5.89, 9.47, 6.75], [1.6, 6.17, 1.7], [7.13, 0.76, 6.54], [3.96, 7.07, 10.8], [8.67, 9.73, 8.12], [10.23, 6.16, 2.73], [6.42, 8.5, 2.8], [9.54, 1.04, 10.58], [2.59, 5.23, 10.42], [0.51, 8.54, 2.13], [0.63, 3.02, 5.25], [3.76, 5.79, 3.54], [3.43, 1.74, 1.13], [0.36, 9.07, 8.19], [7.7, 5.76, 10.64], [3.63, 9.28, 7.1], [8.82, 4.22, 3.66], [2.62, 9.72, 4.96], [3.37, 2.56, 6.92], [6.83, 10.29, 4.47], [9.45, 8.04, 6.36], [4.37, 0.4, 5.45], [5.86, 2.56, 8.34], [8.8, 2.44, 1.55], [5.73, 6.29, 1.67]], "Zr": [[6.64, 10.41, 9.33], [2.48, 7.14, 8.39], [9.06, 1.39, 4.13], [1.83, 1.41, 3.44], [10.28, 4.56, 0.27], [8.02, 5.63, 5.99], [4.63, 10.78, 2.63], [9.21, 8.69, 3.84], [3.55, 8.05, 2.28], [9.99, 9.26, 10.59], [3.88, 3.31, 4.6], [2.75, 2.35, 9.44], [4.77, 6.62, 6.29], [1.45, 7.39, 4.6], [1.47, 0.53, 6.88], [7.65, 10.52, 1.57], [5.18, 4.21, 10.66], [3.58, 9.9, 10.18]]}}, "density": {"method": "The volume that VASP's r²SCAN gave after the learned potential's quench.", "known_error": "Against 31 measured amorphous metals it was 3% high on average, and its root-mean-square error in a change was 9%.", "g_per_cm3": 7.16}}